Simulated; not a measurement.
{"formula": "ScMgHfZr3", "space_group": "P2_1/m", "property": "relaxed structure and formation energy", "method": {"name": "r²SCAN", "program": "dft", "known_error": "On alloys and other crystals with few anions or none in our tests, it missed measured formation enthalpies by 0.05 eV per atom and volumes by 1.5% on average. Its competing phases and elements may have used any of our builds. Put on one zero, their energies agreed within 0.13 meV per atom in nine of ten, but about one magnetic run in fifty ended in another state."}, "notes": ["A learned potential took the relaxation's first steps, and DFT finished it. No distortion of lower symmetry was looked for, except any that an order of spins or orbitals brings, so the crystal may be unstable against one.", "The values with spin–orbit coupling rest on a further run, with no atom moved and the spins started along c. All the others leave it out.", "The hull is built from a list of measured and predicted phases of these elements, in the same method. Most of those were relaxed by a learned potential and then loosely by DFT, which in a few left the potential's cell as it was.", "In our tests the cohesive energies of 22 transition metals missed by 0.4 eV per atom on average, and a compound carries its elements' errors in proportion.", "The states at the Fermi level are averaged over about 0.1 eV.", "A label such as Zr1 counts that element's sites, in the structure's order.", "Our list of phases has no other structure of this formula, so none was compared.", "r²SCAN can give a metal moments that are too large, or that the real one lacks, and can choose the wrong order."], "structure": {"cell": {"a": 7.522, "b": 4.432, "c": 8.859, "beta": 107.05}, "sites": [["Sc", "2e", -0.0009, 0.25, 0.1282], ["Mg", "2e", 1.0003, 0.25, 0.6158], ["Hf", "2e", 0.6367, 0.25, 0.2847], ["Zr", "2e", 0.3416, 0.25, 0.9524], ["Zr", "2e", 0.3491, 0.25, 0.4689], ["Zr", "2e", 0.6642, 0.25, 0.792]], "relaxed_in": "r²SCAN", "before_relaxation": {"source": "a calculated one from the Alexandria database", "space_group": "P2_1/m", "cell": {"a": 7.448, "b": 4.456, "c": 8.772, "beta": 106.93}, "sites": [["Sc", "2e", 0.0004, 0.25, 0.129], ["Mg", "2e", 0.9994, 0.25, 0.6151], ["Hf", "2e", 0.6372, 0.25, 0.2835], ["Zr", "2e", 0.334, 0.25, 0.951], ["Zr", "2e", 0.346, 0.25, 0.4669], ["Zr", "2e", 0.6705, 0.25, 0.7955]]}}, "values": {"formation_energy_eV_per_atom": 0.061, "energy_above_hull_meV_per_atom": 97, "cohesive_energy_eV_per_atom": 4.8, "band_gap_eV": 0.0, "states_at_fermi_level_per_eV_per_atom": 0.8, "unenhanced_sommerfeld_coefficient_mJ_per_K2_per_mol_of_atoms": 1.89, "density_g_per_cm3": 6.13, "volume_Å3_per_atom": 23.53, "magnetic_order": "antiferromagnetic", "kind_of_order_is_decided_in_this_method": true, "net_moment_μB_per_formula_unit": 0.0, "formation_energy_with_spin_orbit_eV_per_atom": 0.06, "band_gap_with_spin_orbit_eV": 0.0, "states_at_fermi_level_with_spin_orbit_per_eV_per_atom": 0.82, "dimensions_of_bonding": 3, "is_polar": false, "nearest_neighbours_Å": {"Mg–Mg": 3.02, "Hf–Zr": 3.07, "Sc–Mg": 3.17}, "neighbours": {"Sc": "2 Mg at 3.17 Å, 2 Sc at 3.18 Å, 7 Zr at 3.28 to 3.38 Å and 1 Hf at 3.40 Å [cuboctahedron]", "Mg": "2 Mg at 3.02 Å, 2 Sc at 3.17 Å, 5 Zr at 3.25 to 3.35 Å and 3 Hf (1 at 3.37 and 2 at 3.43 Å) [cuboctahedron]", "Hf": "8 Zr at 3.07 to 3.12 Å, 3 Mg (1 at 3.37 and 2 at 3.43 Å) and 1 Sc at 3.40 Å [cuboctahedron]", "Zr1": "3 Hf (2 at 3.09 and 1 at 3.12 Å), 5 Zr (1 at 3.15 and 4 at 3.18 Å), 3 Sc (2 at 3.30 and 1 at 3.38 Å) and 1 Mg at 3.32 Å [cuboctahedron]", "Zr2": "3 Hf (1 at 3.07 and 2 at 3.09 Å), 5 Zr (2 at 3.10, 1 at 3.14 and 2 at 3.18 Å), 3 Mg (1 at 3.25 and 2 at 3.35 Å) and 1 Sc at 3.37 Å [cuboctahedron]", "Zr3": "2 Hf at 3.10 Å, 6 Zr (1 at 3.14, 1 at 3.15 and 4 at 3.18 Å), 3 Sc (2 at 3.28 and 1 at 3.29 Å) and 1 Mg at 3.34 Å [cuboctahedron]"}, "lowest_mixture_of_other_formulas": [{"formula": "HfZr2", "space_group": "P6/mmm", "share_of_atoms": 0.5, "formation_energy_eV_per_atom": -0.03, "structure_is_from": "OQMD"}, {"formula": "ScMg2Zr", "space_group": "P4mm", "share_of_atoms": 0.232, "formation_energy_eV_per_atom": -0.057, "structure_is_from": "Alexandria"}, {"formula": "Sc2MgZr", "space_group": "P4/mmm", "share_of_atoms": 0.203, "formation_energy_eV_per_atom": -0.032, "structure_is_from": "OQMD"}, {"formula": "ScZr8", "space_group": "P6/mmm", "share_of_atoms": 0.065, "formation_energy_eV_per_atom": -0.02, "structure_is_by_analogy": true}], "energy_above_that_mixture_meV_per_atom": 97}, "notes_on_the_results": {"notes": ["The formation energy is relative to hcp Sc (ferromagnetic in r²SCAN, unlike the real metal; the moments lower that metal by about 40 meV per Sc atom), hcp Mg, hcp Hf and ω-Zr (lower in r²SCAN than its usual form)."]}, "run_times": {"relaxation_and_ground_state": ["The learned potential PET-MAD, first guess at the structure, which DFT may not use (12 atoms): 12 s on 4 vCPUs (AMD EPYC).", "r²SCAN single point, 2 runs (12 atoms): 17 s (120 k-points, light settings) and 23 s (36 k-points, spin-polarised) on 4 vCPUs (AMD EPYC).", "r²SCAN single point, 15 runs (spin-polarised): from 14 s (12 atoms, 120 k-points, light settings) to 4.1 min (48 atoms, 32 k-points, light settings) on 16 vCPUs, summing to 14 min.", "r²SCAN relaxation, 3 runs (spin-polarised): from 39 s (24 atoms, 70 k-points, 4 steps) to 61 s (12 atoms, 140 k-points, 7 steps) on 16 vCPUs, summing to 2.4 min.", "r²SCAN single point, 3 runs (spin-polarised, light settings): from 83 s to 3.1 min (both of those: 24 atoms, 60 k-points) on 16 vCPUs (AMD EPYC), summing to 6.1 min.", "r²SCAN single point with band energies (24 atoms, 168 k-points, bands at 146 k-points, spin-polarised): 2.4 min on 16 vCPUs (AMD EPYC).", "r²SCAN single point with density of states (24 atoms, 36 k-points, 288-point k-mesh for the density of states, spin-polarised): 50 s on 16 vCPUs (AMD EPYC).", "r²SCAN+SOC single point with density of states (24 atoms, 36 k-points, 288-point k-mesh for the density of states): 4.1 min on 16 vCPUs (AMD EPYC).", "Together these used 7.9 vCPU-hours."]}}